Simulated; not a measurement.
{"formula": "CaMnO2Cl", "space_group": "C2/m", "property": "magnetic ordering temperature, exchange couplings and magnons", "method": {"name": "r²SCAN linear response, with a classical Monte Carlo", "program": "The DFT code and UppASD 6.0.2"}, "notes": ["The spins are turned slightly, with all the electrons free to relax, and the energy is mapped on E = −Σ J e·e over pairs of unit vectors, so a positive J favours parallel spins.", "The magnons are from linear spin-wave theory without anisotropy.", "The response leaves out the U with which the crystal was relaxed.", "The Curie–Weiss temperature is much rougher than an ordering temperature, and can have the wrong sign where couplings compete.", "A coupling's neighbours are the number of such pairs that an atom of its first site has, on average.", "With the same couplings, quantum spins S would have mean-field and Curie–Weiss temperatures (S + 1)/S times as large as these classical ones.", "The remaining notes are on the crystal's structure and ground state.", "In our tests on oxides, the gap in r²SCAN with a U missed measured ones by 0.5 eV on average, and was about as often too wide as too narrow.", "r²SCAN+U can choose the wrong magnetic order, or give one to a crystal that really has none."], "caution": "Some of these results are doubtful; see the notes after them.", "values": {"neel_temperature_K": 96, "mean_field_temperature_K": 299, "curie_weiss_temperature_K": -262, "model_keeps_the_order": true, "magnon_bandwidth_meV": 38, "fastest_magnon_speed_km_per_s": 14, "slowest_magnon_speed_km_per_s": 0.94, "mean_spins_with_what_they_induce_μB": {"Mn": 3.95}, "chief_couplings": [{"pair": "Mn–Mn", "distance_Å": 2.83, "neighbours": 1, "spins": "opposed", "J_meV": -43.2}, {"pair": "Mn–Mn", "distance_Å": 2.88, "neighbours": 2, "spins": "opposed", "J_meV": -15.0}, {"pair": "Mn–Mn", "distance_Å": 3.8, "neighbours": 2, "spins": "parallel", "J_meV": 2.3}]}, "structure": {"cell": {"a": 9.826, "b": 3.803, "c": 8.922, "beta": 103.35}, "sites": [["Ca", "4i", 0.1034, 0, 0.2939], ["Mn", "4i", 0.3525, 0, 0.9755], ["O", "4i", 0.1947, 0, 0.0682], ["O", "4i", 0.4746, 0, 0.8424], ["Cl", "4i", 0.1641, 0, 0.6212]], "relaxed_in": "r²SCAN+U (U = 1.7 eV on Mn)", "starting_structure": "a calculated one, made by putting other elements into a structure from the Materials Project or the Crystallography Open Database and relaxing it with the learned potential PET-OMat"}, "ground_state": {"method": "r²SCAN+U", "program": "dft", "energy_above_hull_meV_per_atom": 13, "magnetic_order": "antiferromagnetic"}, "notes_on_the_results": {"notes": ["In this calculation it is an insulator.", "All of one atom's couplings add up to: Mn +77.2 meV. In such a sum each counts as positive where it favours this order. The model fades them out between 7 and 14 Å, and each sum is of the faded ones, though the chief couplings are given whole. In the model, parallel spins lie 73 meV per spin above this order, with the structure held.", "In the model this order is stable against every small turn, so no spiral, canting or other order lies lower.", "In one direction its order has next to no stiffness, since its layers or chains are hardly coupled or since couplings cancel, and a lone layer or chain of such spins never quite orders. So the Monte Carlo's figure is only an estimate: the temperature at which the order spreads across the finite sample that was simulated, or across one of its layers. Whether and where the real crystal orders would depend on its anisotropy and on quantum fluctuations, which are left out.", "The response is on a k-mesh of 144 points, with a smearing of 0.05 eV.", "For Cr, Mn, Fe and Ni, r²SCAN's couplings are usually too strong (judging by Alaei et al., arXiv:2504.15764). Classical spins order too low, which partly hides that in the temperature."]}, "run_times": {"this_property": ["r²SCAN single point (10 atoms, 96 k-points, spin-polarised, light settings): 45 s on 4 vCPUs (Intel Xeon).", "r²SCAN single point with exchange couplings (10 atoms, 144 k-points, spin-polarised): 3.7 min on 16 vCPUs (Intel Xeon).", "UppASD, classical Heisenberg Monte Carlo temperature scan with the model's ground state and spin waves (2 spins and 142 couplings per cell, supercells of some thousands of spins): 2.6 min on 2 vCPUs (Intel Xeon).", "Together these used 67 vCPU-minutes."]}}